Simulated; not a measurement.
{"formula": "CaMg6ZnO8", "space_group": "P4/mmm", "property": "phonon spectrum", "method": {"name": "harmonic phonons by finite displacements in r²SCAN", "program": "The DFT code for the forces and phonopy 4.13 for the interpolation, with our own scripts for the force constants and sums", "known_error": "In our tests of r²SCAN on insulators without moments, the highest optical frequency at Γ, without any longitudinal shift, was typically 1.3% from the measured one (91 crystals) and the entropy at 298 K 1.2% (62), with nine in ten within about 6 and 4%, but one soft polar mode was 30% too low."}, "notes": ["The force constants are from frozen waves at 8 distinct wavevectors, on a superlattice that is at least 12 Å across.", "The LO–TO splitting is from Born charges and ε∞ found by perturbation theory with r²SCAN.", "The optical frequencies at Γ are without the shift of the longitudinal modes.", "The sums over the modes are given whether or not the crystal survives to each temperature, and leave out anharmonicity and thermal expansion.", "An instability between the calculated wavevectors could be missed, as could a weak one to a uniform strain.", "The Debye temperature is that of a Debye spectrum with the same mean frequency, and can lie far from the usual one, which rests on the sound waves.", "The dispersion's lines are in the reciprocal axes of the conventional cell, and run from Γ up to the wave that doubles the primitive cell. A point with * is interpolated, which is least sure for the lowest branches, and can make a real mode imaginary. At ζ = 0 the longitudinal modes have their shift for that direction.", "The remaining notes are on the crystal's structure and ground state.", "The gap in r²SCAN is typically 20 to 30% too narrow, by our tests."], "caution": "The crystal's structure or ground state is in some doubt; see the notes after the results.", "values": {"has_imaginary_modes": false, "highest_frequency_cm-1": 718, "optical_frequencies_at_gamma_cm-1": [143, 143, 158, 208, 208, 208, 208, 258, 258, 274, 280, 282, 288, 288, 301, 306, 306, 306, 321, 321, 324, 327, 327, 338, 338, 356, 360, 360, 370, 370, 397, 400, 400, 445, 445, 445, 464, 470, 505, 505, 567, 591, 635, 635, 639], "highest_longitudinal_frequency_at_gamma_cm-1": 716, "frequencies_at_zone_boundary_cm-1": {"Z": [95, 95, 110, 110, 130, 162, 184, 184, 212, 233, 233, 262, 262, 277, 289, 289, 290, 294, 294, 312, 313, 313, 336, 340, 340, 344, 344, 347, 357, 357, 371, 371, 390, 390, 402, 429, 451, 451, 463, 465, 490, 505, 505, 580, 635, 635, 654, 712], "M": [106, 142, 162, 162, 221, 221, 223, 227, 228, 228, 236, 243, 243, 257, 257, 269, 278, 293, 293, 304, 304, 309, 309, 312, 319, 336, 362, 371, 371, 373, 408, 408, 414, 466, 475, 475, 489, 514, 525, 538, 538, 541, 541, 547, 562, 584, 590, 698], "A": [106, 143, 162, 162, 217, 218, 221, 221, 229, 233, 234, 249, 260, 260, 266, 266, 277, 277, 296, 296, 304, 304, 312, 319, 336, 336, 342, 388, 388, 408, 412, 427, 427, 434, 434, 457, 464, 475, 543, 545, 545, 545, 545, 548, 561, 590, 593, 703], "R": [134, 145, 167, 186, 190, 192, 235, 235, 243, 251, 251, 261, 264, 270, 273, 291, 301, 310, 315, 315, 320, 323, 325, 337, 341, 345, 350, 363, 373, 378, 383, 387, 408, 408, 410, 410, 435, 452, 456, 500, 505, 545, 564, 578, 581, 613, 632, 681], "X": [135, 142, 172, 174, 182, 208, 223, 226, 239, 246, 254, 255, 259, 268, 291, 294, 294, 298, 305, 306, 327, 329, 333, 339, 342, 358, 369, 375, 376, 384, 390, 392, 392, 397, 398, 415, 441, 446, 452, 500, 536, 553, 558, 564, 579, 604, 632, 673]}, "dispersion_cm-1": {"(ζ, 0, 0)": {"ζ = 0": [0, 0, 0, 143, 147, 158, 208, 208, 208, 209, 258, 261, 274, 280, 282, 288, 294, 301, 306, 306, 317, 321, 324, 327, 327, 337, 337, 356, 360, 360, 370, 370, 397, 400, 400, 445, 445, 445, 464, 470, 504, 505, 550, 567, 591, 635, 639, 713], "ζ = 1/4*": [100, 102, 145, 154, 163, 169, 208, 213, 240, 244, 264, 267, 271, 274, 275, 278, 296, 299, 304, 307, 312, 319, 328, 339, 346, 347, 353, 356, 367, 375, 377, 378, 394, 398, 403, 424, 430, 447, 489, 490, 503, 520, 545, 566, 586, 632, 634, 700], "ζ = 1/2": [135, 142, 172, 174, 182, 208, 223, 226, 239, 246, 254, 255, 259, 268, 291, 294, 294, 298, 305, 306, 327, 329, 333, 339, 342, 358, 369, 375, 376, 384, 390, 392, 392, 397, 398, 415, 441, 446, 452, 500, 536, 553, 558, 564, 579, 604, 632, 673]}, "(ζ, ζ, 0)": {"ζ = 0": [0, 0, 0, 143, 147, 158, 208, 208, 208, 209, 258, 261, 274, 280, 282, 288, 294, 301, 306, 306, 317, 321, 324, 327, 327, 337, 337, 356, 360, 360, 370, 370, 397, 400, 400, 445, 445, 445, 464, 470, 504, 505, 550, 567, 591, 635, 639, 713], "ζ = 1/4": [119, 133, 157, 161, 169, 216, 229, 231, 240, 249, 253, 260, 261, 262, 264, 268, 286, 293, 298, 299, 309, 318, 338, 340, 342, 346, 348, 362, 368, 372, 382, 390, 405, 413, 423, 431, 443, 459, 484, 513, 513, 523, 549, 564, 584, 616, 628, 707], "ζ = 1/2": [106, 142, 162, 162, 221, 221, 223, 227, 228, 228, 236, 243, 243, 257, 257, 269, 278, 293, 293, 304, 304, 309, 309, 312, 319, 336, 362, 371, 371, 373, 408, 408, 414, 466, 475, 475, 489, 514, 525, 538, 538, 541, 541, 547, 562, 584, 590, 698]}, "(0, 0, ζ)": {"ζ = 0": [0, 0, 0, 143, 143, 158, 208, 208, 208, 208, 258, 258, 274, 280, 283, 288, 288, 306, 306, 306, 321, 321, 324, 327, 327, 337, 337, 356, 360, 360, 370, 370, 385, 400, 400, 435, 445, 445, 464, 470, 489, 505, 505, 589, 635, 635, 639, 716], "ζ = 1/4*": [54, 54, 81, 134, 134, 161, 191, 191, 224, 224, 248, 261, 261, 276, 284, 287, 287, 301, 301, 316, 316, 319, 324, 335, 335, 341, 341, 353, 359, 359, 371, 371, 392, 395, 395, 433, 448, 448, 464, 466, 489, 505, 505, 584, 635, 635, 647, 714], "ζ = 1/2": [95, 95, 110, 110, 130, 162, 184, 184, 212, 233, 233, 262, 262, 277, 289, 289, 290, 294, 294, 312, 313, 313, 336, 340, 340, 344, 344, 347, 357, 357, 371, 371, 390, 390, 402, 429, 451, 451, 463, 465, 490, 505, 505, 580, 635, 635, 654, 712]}}, "density_of_states": {"bin_width_cm-1": 40, "percent_of_modes": [0, 0, 1, 5, 5, 7, 15, 12, 13, 10, 8, 5, 5, 4, 5, 4, 0, 2]}, "mean_frequency_cm-1": 356, "mean_frequency_by_element_cm-1": {"Ca": 326, "Mg": 320, "Zn": 166, "O": 411}, "debye_temperature_of_the_mean_frequency_K": 683, "widest_gap_cm-1": 18, "branch_groups": [{"branches": 47, "range_cm-1": [0, 655], "kinetic_energy_percent": {"O": 49, "Mg": 38}}, {"branches": 1, "range_cm-1": [673, 718], "kinetic_energy_percent": {"O": 83}}], "zero_point_energy_meV_per_atom": 66.3, "vibrational_free_energy_meV_per_atom": {"50 K": 66, "100 K": 66, "200 K": 59, "298 K": 46, "600 K": -32, "1000 K": -190}, "vibrational_entropy_J_per_K_mol_atoms": {"50 K": 0.3, "100 K": 2.4, "200 K": 9.7, "298 K": 16.6, "600 K": 31.7, "1000 K": 43.9}, "isochoric_heat_capacity_J_per_K_mol_atoms": {"50 K": 1.1, "100 K": 6.0, "200 K": 15.0, "298 K": 19.4, "600 K": 23.3, "1000 K": 24.3}, "isochoric_specific_heat_at_298_K_J_per_g_K": 0.817, "mean_on_site_force_constant_N_per_m": {"Ca": 295, "Mg": 162, "Zn": 124, "O": 176}, "rms_displacement_along_one_axis_at_298_K_Å": {"Ca": 0.057, "Mg": 0.069, "Zn": 0.073, "O": 0.071}, "rms_displacement_along_one_axis_at_0_K_Å": {"Ca": 0.039, "Mg": 0.049, "Zn": 0.041, "O": 0.054}, "rms_displacement_by_axis_at_298_K_Å": {"Ca": {"c": 0.062, "perpendicular to c": 0.055}, "Mg": {"c": 0.066, "perpendicular to c": 0.071}, "Zn": {"c": 0.077, "perpendicular to c": 0.071}, "O": {"c": 0.07, "perpendicular to c": 0.071}}}, "structure": {"cell": {"a": 4.323, "c": 8.563}, "sites": [["Ca", "1a", 0, 0, 0], ["Mg", "1b", 0, 0, 0.5], ["Mg", "1d", 0.5, 0.5, 0.5], ["Mg", "4i", 0, 0.5, 0.2562], ["Zn", "1c", 0.5, 0.5, 0], ["O", "2e", 0, 0.5, 0.5], ["O", "2f", 0, 0.5, 0], ["O", "2g", 0, 0, 0.2647], ["O", "2h", 0.5, 0.5, 0.2532]], "relaxed_in": "r²SCAN", "starting_structure": "a calculated one from the Alexandria database"}, "ground_state": {"method": "r²SCAN", "program": "dft", "energy_above_hull_meV_per_atom": 84, "magnetic_order": "none"}, "notes_on_the_results": {"notes": ["The zone's boundary is listed only where a wave doubles the cell. The softest mode there has 53% of its kinetic energy on Zn, 19% on Ca, 16% on O and 12% on Mg, and moves the atoms mostly perpendicular to c. Zn moves furthest.", "The remaining notes are on the crystal's structure and ground state.", "Learned potentials relaxed some other structures of this formula and put them higher, and DFT didn't calculate them, so one may still be lower."]}, "run_times": {"this_property": ["r²SCAN single point (16 atoms, 128 k-points): 12 s on 4 vCPUs (Intel Xeon).", "r²SCAN single point, 64 runs: from 8 s (16 atoms, 128 k-points) to 61 s (64 atoms, 32 k-points) on 16 vCPUs, summing to 27 min.", "r²SCAN DFPT permittivity and Born charges with their ground state (16 atoms, 64 k-points, further k-points of its own for the field's response): 13 s on 16 vCPUs (Intel Xeon).", "phonopy, phonon spectrum and thermal properties from given force constants (16 atoms): 2 s on 4 vCPUs (AMD EPYC).", "phonopy, phonon density of states from given force constants (16 atoms): 1 s on 4 vCPUs (AMD EPYC).", "phonopy, phonon dispersion from given force constants (16 atoms): 1 s on 4 vCPUs (AMD EPYC).", "Together these used 7.3 vCPU-hours."]}}